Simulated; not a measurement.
{"formula": "Tl3MnAl2Te6", "space_group": "C2/m", "property": "Bader charges", "method": {"name": "r²SCAN+rVV10, with Bader's analysis of the density", "program": "our DFT code", "known_error": "In our tests on over 100 crystals, our DFT code's and VASP's mean charges of an element differed by 0.01 e in the median, and by about 0.3 e at most, in perchlorates, where our DFT code's match a calculation with all the electrons."}, "notes": ["A Bader charge is not an oxidation state: in a salt it's usually smaller, and in an alloy it also counts how the atoms share the space.", "Our own script averages the atoms' charges, and gives any maximum of the density on a bond between two like atoms of a non-metal or metalloid to those atoms.", "Electrons between the atoms, as in an electride, count as an atom's unless the density has a maximum there.", "The values leave out spin–orbit coupling.", "The remaining notes are on the crystal's structure and ground state.", "r²SCAN+rVV10 can give a metal moments that are too large, or that the real one lacks, and can choose the wrong order."], "values": {"mean_charges_e": {"Tl": 0.43, "Mn": 0.98, "Al": 1.9, "Te": -1.01}, "mean_basin_volumes_Å3": {"Tl": 30.1, "Mn": 13.8, "Al": 8.0, "Te": 37.5}}, "structure": {"cell": {"a": 7.155, "b": 12.416, "c": 8.122, "beta": 106.88}, "sites": [["Tl", "2a", 0, 0, 0], ["Tl", "4g", 0, 0.3335, 0], ["Mn", "2d", 0, 0.5, 0.5], ["Al", "4h", 0, 0.167, 0.5], ["Te", "4i", 0.2268, 0, 0.6947], ["Te", "8j", 0.2353, 0.3303, 0.6967]], "relaxed_in": "r²SCAN+rVV10", "starting_structure": "a calculated one from the Alexandria database"}, "ground_state": {"method": "r²SCAN+rVV10", "program": "our DFT code", "energy_above_hull_meV_per_atom": 81, "magnetic_order": "ferromagnetic"}, "run_times": {"this_property": ["Our DFT code, r²SCAN+rVV10 single point with Bader charges (12 atoms, 288 k-points, spin-polarised): 51 s on 16 vCPUs (AMD EPYC)."]}}